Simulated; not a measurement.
{"material": "amorphous Sb₃₄As₂₀Se₄₆", "family": "selector and phase-change alloys", "design": {"base": "Se", "second": "Sb", "second_percent": 34, "third": "As", "third_percent": 20, "fourth": null, "fourth_percent": 0}, "nominal_atomic_percent": {"As": 20.0, "Sb": 34.0, "Se": 46.0}, "method": "One cell of this glass, which learned potentials quenched from the melt and DFT then relaxed. One cell's values scatter about the glass's. The melts were cooled under a load, which was chosen to bring six trial glasses near their measured densities. So fast a quench leaves more disorder than a real glass has, and the composition may really crystallise or unmix. VASP then calculated the cells in r²SCAN+rVV10 at one k-point, without spin. A learned potential proposes how the ions follow a strain or a field, and directions in which it slides are pinned. That can leave one cell's modulus a fifth too high. The moduli are Voigt's averages, an upper bound. Neighbours are counted within 0.4 Å of the sum of their covalent radii but not across four-membered rings, and their means are over the atoms. The mean bond length averages each kind of bond's median. The formation energy is from the elements' crystals and molecules, with no correction. The electrons' responses are plain r²SCAN's. The spectrum is of independent electrons on a finer mesh, with the empty bands raised by HSE06's shift. Tauc's line is fitted where α is 100,000 to 400,000 per cm. The index is at 1550 nm, from that spectrum alone. The index leaves out the defects' absorption, below the Tauc gap or under 0.25 eV in r²SCAN. A nearly gapless cell's index can be a fifth from the others'.", "check_against_measurements": {"summary": "Against measurements on chalcogenide films and glasses, this method's mean error, and its root-mean-square error in a change, were: density 3% low and 4% (32 cases, and 1 with no value); Young's modulus 14% low and 20% (32 cases); index 7% high and 11% (18 cases); dielectric constant κ 4% high and 24% (8 cases, and 2 with no value); Tauc gap 22% low and 29% (27 cases). Over amorphous materials of all sorts, they were 1% high and 2% for 50 bond lengths, and 1% high and 13% for 53 coordination numbers. Between like materials the Tauc gap did no better than predicting no change. There were too few cases to judge dielectric constant κ. No formation energy or thermal conductivity was compared.", "properties": {"density": {"bar": "met", "least_change_taken_as_resolved": "10%"}, "Young's modulus": {"bar": "missed, with an error in a change of 20%, against a bar of 13% and 44% for predicting no change", "least_change_taken_as_resolved": "22%"}, "refractive index": {"bar": "missed, with an error in a change of 11%, against a bar of 3.5% and 22% for predicting no change", "least_change_taken_as_resolved": "13%"}, "mean bond length": {"bar": "missed, with an error in a change of 2.7% among films, against a bar of 2% and 22% for predicting no change", "least_change_taken_as_resolved": "4%"}, "mean coordination number": {"bar": "missed, with an error in a change of 13% (15% among films), against a bar of 10% and 69% for predicting no change", "least_change_taken_as_resolved": "17%"}}, "failed": {"Tauc gap, between like materials": "an error in a change of 29%, against a bar of 9% and 24% for predicting no change"}}, "atoms_in_the_cell": {"As": 20, "Sb": 34, "Se": 46}, "density_g_per_cm3": 5.181, "youngs_modulus_gpa": 20.966, "mean_coordination": 2.68, "mean_bond_length_angstrom": 2.62, "formation_energy_ev_per_atom": -0.094, "static_dielectric_constant": 23.409, "refractive_index": 3.564, "tauc_gap_ev": 1.021, "bulk_modulus_gpa": 17.678, "shear_modulus_gpa": 8.05, "electronic_dielectric_constant": 11.837, "hse06_gap_between_levels_at_gamma_ev": 0.614, "failures": [], "structure_from_the_learned_potential": {"cubic_cell_side_angstrom": 14.328, "positions_angstrom": {"As": [[9.534, 11.895, 5.526], [3.446, 8.06, 7.693], [13.323, 3.596, 5.244], [11.084, 4.167, 4.466], [3.743, 4.746, 10.039], [13.044, 11.077, 13.244], [5.705, 5.225, 8.617], [8.92, 7.25, 8.91], [11.052, 0.585, 14.146], [11.44, 13.93, 11.92], [10.669, 12.71, 0.957], [13.222, 3.642, 1.642], [10.924, 7.221, 12.014], [9.704, 8.949, 10.558], [12.977, 11.901, 1.237], [11.093, 2.72, 2.489], [11.802, 0.438, 3.342], [5.203, 11.745, 13.603], [6.622, 7.27, 9.646], [13.06, 8.66, 13.437]], "Sb": [[7.886, 0.214, 14.23], [7.132, 13.606, 8.495], [6.404, 12.535, 3.591], [3.308, 6.158, 1.73], [12.967, 4.157, 7.779], [4.12, 11.326, 8.682], [13.851, 12.708, 7.387], [1.827, 6.172, 8.688], [6.448, 2.825, 2.433], [0.492, 5.821, 4.853], [5.379, 5.359, 5.433], [3.838, 1.861, 1.322], [5.065, 9.117, 3.925], [12.436, 9.629, 2.541], [9.843, 3.791, 13.821], [10.78, 6.58, 2.012], [9.197, 9.51, 7.342], [5.283, 2.135, 10.744], [10.426, 11.591, 12.779], [0.814, 12.674, 3.806], [2.216, 0.221, 9.397], [1.467, 9.43, 6.397], [6.83, 8.489, 0.958], [9.668, 1.025, 10.513], [13.577, 1.629, 14.166], [2.986, 11.149, 0.728], [9.704, 2.391, 5.915], [7.105, 6.14, 12.022], [3.021, 1.926, 4.925], [8.382, 7.336, 4.346], [0.411, 3.337, 10.647], [0.316, 8.031, 11.364], [3.878, 6.397, 12.179], [1.058, 12.202, 12.006]], "Se": [[11.277, 9.752, 8.875], [6.421, 8.141, 5.965], [13.958, 1.869, 8.63], [5.279, 14.123, 14.062], [6.916, 11.144, 0.874], [2.868, 7.848, 4.213], [2.266, 10.044, 12.776], [1.928, 1.485, 11.664], [10.383, 8.953, 1.024], [10.507, 8.15, 5.526], [8.409, 10.782, 3.74], [11.552, 0.545, 5.726], [7.328, 2.701, 13.658], [7.795, 13.502, 5.712], [1.708, 13.444, 6.18], [1.764, 13.358, 14.19], [14.321, 8.45, 1.149], [5.598, 2.545, 5.03], [4.456, 11.302, 5.065], [3.561, 0.005, 3.202], [12.623, 6.542, 10.505], [4.261, 8.385, 0.46], [0.572, 10.693, 8.63], [12.278, 5.358, 0.169], [1.355, 6.111, 12.776], [3.518, 9.12, 9.872], [5.644, 5.785, 2.792], [2.399, 3.529, 2.965], [7.533, 8.574, 12.775], [14.199, 0.709, 3.104], [7.984, 0.561, 2.494], [9.735, 13.518, 8.673], [7.128, 3.457, 9.483], [10.479, 3.533, 8.103], [4.264, 1.447, 8.406], [7.967, 5.058, 5.555], [2.043, 4.596, 6.609], [8.639, 5.513, 1.028], [12.604, 2.929, 12.094], [6.719, 11.111, 9.095], [13.087, 11.617, 5.11], [7.205, 0.091, 11.117], [9.568, 5.192, 11.402], [4.309, 4.615, 14.017], [3.761, 12.867, 10.781], [13.905, 7.598, 6.552]]}}, "structure_relaxed_by_dft": {"cubic_cell_side_angstrom": 14.377, "positions_angstrom": {"As": [[9.834, 11.676, 5.24], [3.522, 8.097, 7.832], [13.412, 3.594, 5.299], [11.174, 4.123, 4.47], [3.78, 4.838, 10.103], [13.049, 10.844, 13.301], [5.707, 5.274, 8.608], [8.985, 7.106, 8.722], [11.071, 0.491, 14.163], [11.387, 13.819, 11.954], [10.697, 12.674, 0.976], [13.307, 3.599, 1.653], [11.002, 7.157, 11.882], [9.65, 8.742, 10.416], [13.003, 11.802, 1.213], [11.193, 2.644, 2.512], [11.974, 0.361, 3.392], [5.283, 11.906, 13.562], [6.676, 7.344, 9.505], [13.111, 8.371, 13.823]], "Sb": [[7.937, 0.325, 14.262], [7.144, 13.78, 8.217], [6.485, 12.519, 3.756], [3.37, 6.203, 1.658], [13.04, 4.11, 7.863], [3.981, 11.521, 8.822], [13.955, 12.722, 7.447], [1.857, 6.25, 8.809], [6.407, 2.937, 2.35], [0.539, 5.852, 4.996], [5.397, 5.433, 5.468], [3.767, 1.945, 1.251], [5.0, 9.179, 3.97], [12.386, 9.63, 2.671], [9.96, 3.88, 13.659], [10.52, 6.475, 2.117], [9.141, 9.674, 7.317], [5.37, 2.154, 10.7], [10.428, 11.487, 12.923], [0.987, 12.717, 3.897], [2.019, 0.472, 9.493], [1.56, 9.467, 6.473], [6.894, 8.663, 0.823], [9.594, 0.954, 10.606], [13.603, 1.593, 14.203], [3.074, 11.328, 0.663], [9.832, 2.342, 5.947], [6.856, 6.377, 11.978], [3.066, 1.957, 4.864], [8.352, 7.479, 4.356], [0.334, 3.607, 10.907], [0.486, 7.442, 11.944], [3.974, 6.521, 12.229], [1.037, 12.249, 12.055]], "Se": [[11.2, 9.889, 8.913], [6.295, 8.103, 6.032], [13.975, 1.821, 8.714], [5.3, 14.274, 14.053], [6.912, 11.304, 0.902], [2.735, 8.022, 4.208], [2.22, 10.1, 12.911], [1.994, 1.774, 11.751], [10.464, 8.864, 1.046], [10.484, 8.231, 5.547], [8.294, 10.56, 3.72], [11.769, 0.584, 5.763], [7.359, 2.723, 13.505], [8.197, 13.44, 5.626], [1.844, 13.439, 6.282], [1.646, 13.427, 14.266], [0.062, 8.472, 1.431], [5.662, 2.546, 4.923], [4.507, 11.426, 5.171], [3.58, 0.05, 3.152], [12.841, 6.924, 10.376], [4.301, 8.46, 0.425], [0.495, 10.682, 8.724], [12.248, 5.359, 0.315], [1.043, 5.159, 13.079], [3.576, 9.224, 9.978], [5.66, 5.976, 2.846], [2.426, 3.605, 2.936], [7.41, 8.824, 12.676], [14.356, 0.687, 3.159], [7.989, 0.78, 2.423], [9.721, 13.736, 8.571], [7.172, 3.468, 9.376], [10.544, 3.471, 8.147], [4.189, 1.419, 8.419], [7.974, 5.083, 5.468], [2.092, 4.635, 6.764], [8.547, 5.518, 0.8], [12.537, 2.773, 12.143], [6.588, 11.344, 8.985], [13.31, 11.608, 5.146], [7.094, 0.05, 10.972], [9.825, 5.127, 11.303], [4.528, 4.728, 14.139], [3.583, 13.032, 10.969], [14.022, 7.654, 6.668]]}}, "run_times": ["melt and quench on a learned NEP in LAMMPS, and an anneal on PET-MAD-S 1.6, 6 runs (100 atoms): 1,085 to 1,165 s each on 4 vCPUs (AMD EPYC).", "r²SCAN+rVV10 relaxation in VASP, 6 runs (100 atoms): 629 to 1,639 s each on 16 vCPUs (AMD EPYC, Intel Xeon).", "r²SCAN response to a field in VASP, 4 runs (100 atoms): 1,336 to 2,463 s each on 16 vCPUs (AMD EPYC).", "r²SCAN+rVV10 force constants in VASP, 4 runs (100 atoms): 361 to 619 s each on 16 vCPUs (AMD EPYC).", "r²SCAN+rVV10 elastic constants in VASP, 6 runs (100 atoms): 469 to 1,811 s each on 16 vCPUs (AMD EPYC, Intel Xeon).", "HSE06 levels in VASP, 4 runs (100 atoms): 139 to 231 s each on 16 vCPUs (AMD EPYC).", "r²SCAN optical spectrum in VASP, 4 runs (100 atoms): 389 to 583 s each on 16 vCPUs (AMD EPYC)."]}